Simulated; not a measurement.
{"material": "amorphous Zn₆₅In₃₅ oxide", "family": "amorphous oxide semiconductors", "design": {"base": "Zn", "second": "In", "second_percent": 35, "third": null, "third_percent": 0, "fourth": null, "fourth_percent": 0}, "nominal_atomic_percent": {"In": 16.09, "O": 54.02, "Zn": 29.89}, "method": "One cell of this glass, which learned potentials quenched from the melt and DFT then relaxed. One cell's values scatter about the glass's. Springs kept the hot anions from pairing. So fast a quench leaves more disorder than a real glass has, and the composition may really crystallise or unmix. VASP then calculated the cells in r²SCAN+rVV10 at one k-point, without spin. A cell counts as relaxed if no force is over 0.15 eV/Å. A learned potential proposes how the ions follow a strain or a field, and directions in which it slides are pinned. That can leave one cell's modulus a fifth too high. The moduli are Voigt's averages, an upper bound. Neighbours are counted within 1.32 times the cation's usual distance to its three nearest anions, and their means are over the cations. The mean bond length averages each kind of bond's median. The formation energy is from the elements' crystals and molecules, whose runs had their own cutoff and k-meshes, with no correction. The electrons' responses are plain r²SCAN's. ε∞ is from our DFT code, by perturbation theory on a 3×3×3 mesh, with the cells as VASP had relaxed them. The ions' part of κ is VASP's, with Born charges from a finite field at one k-point. The spectrum is VASP's, of independent electrons on a 3×3×3 mesh, with the empty bands raised by HSE06's shift. Tauc's line is fitted where α is 30,000 to 200,000 per cm, and no gap is given where it ends well below the cells' lowest transitions. The index is at 633 nm, from our DFT code's ε∞, with that spectrum's dispersion.", "check_against_measurements": {"summary": "Against measurements on dense films and bulk glasses of oxides and oxynitrides, this method's mean error, and its root-mean-square error in a change, were: density 1% low and 5% (45 cases); Young's modulus 18% low and 21% (29 cases); index 1% high and 3% (34 cases); dielectric constant κ 3% low and 37% (76 cases); Tauc gap 13% low and 23% (31 cases, and 1 with no value). Over amorphous materials of all sorts, they were 1% high and 2% for 50 bond lengths, and 1% high and 13% for 53 coordination numbers. No formation energy or thermal conductivity was compared. Those cases had ε∞ from VASP's finite field at one k-point, so the index and κ with our DFT code's ε∞ haven't been compared with measurements.", "properties": {"density": {"bar": "met", "least_change_taken_as_resolved": "12%"}, "Young's modulus": {"bar": "missed, with an error in a change of 21% (23% among films), against a bar of 11% and 64% for predicting no change", "least_change_taken_as_resolved": "26%"}, "refractive index": {"bar": "missed, with an error in a change of 4.1% among films, against a bar of 3.5% and 19% for predicting no change", "least_change_taken_as_resolved": "7%"}, "dielectric constant κ": {"bar": "missed, with an error in a change of 37% (45% among films), against a bar of 15% and 90% for predicting no change", "least_change_taken_as_resolved": "57%"}, "mean bond length": {"bar": "missed, with an error in a change of 2.7% among films, against a bar of 2% and 22% for predicting no change", "least_change_taken_as_resolved": "4%"}, "mean coordination number": {"bar": "missed, with an error in a change of 13% (15% among films), against a bar of 10% and 69% for predicting no change", "least_change_taken_as_resolved": "17%"}}}, "atoms_in_the_cell": {"In": 16, "O": 54, "Zn": 30}, "density_g_per_cm3": 6.214, "youngs_modulus_gpa": 94.542, "mean_coordination": 4.652, "mean_bond_length_angstrom": 2.059, "formation_energy_ev_per_atom": -1.629, "static_dielectric_constant": 14.675, "refractive_index": 2.259, "bulk_modulus_gpa": 99.864, "shear_modulus_gpa": 35.219, "electronic_dielectric_constant": 4.58, "hse06_gap_between_levels_at_gamma_ev": 2.027, "failures": [], "structure_from_the_learned_potential": {"cubic_cell_side_angstrom": 10.781, "positions_angstrom": {"In": [[10.276, 3.109, 10.767], [5.77, 0.68, 0.754], [1.281, 8.078, 8.511], [4.738, 5.753, 10.744], [1.27, 3.292, 5.791], [7.199, 3.484, 9.77], [3.377, 10.417, 2.813], [3.618, 0.461, 6.398], [5.397, 8.228, 5.162], [5.78, 8.021, 1.742], [6.604, 6.043, 7.629], [0.132, 6.459, 5.414], [2.651, 6.829, 3.115], [8.277, 6.257, 2.491], [8.331, 6.781, 10.129], [3.489, 5.635, 6.128]], "O": [[10.126, 7.248, 8.756], [2.667, 2.539, 2.345], [6.761, 6.411, 0.783], [1.769, 9.48, 10.047], [1.709, 5.058, 4.514], [8.212, 5.144, 8.783], [9.562, 6.738, 0.903], [2.054, 6.603, 9.88], [6.941, 9.623, 5.056], [3.743, 0.283, 0.467], [4.971, 7.11, 6.906], [6.09, 2.683, 0.615], [4.884, 1.03, 3.034], [4.181, 6.626, 4.459], [2.518, 1.661, 5.013], [6.572, 9.909, 1.876], [7.927, 1.251, 2.865], [6.615, 10.66, 9.733], [7.367, 4.438, 3.302], [6.022, 2.626, 8.196], [8.179, 2.404, 5.839], [0.705, 4.481, 1.251], [8.875, 2.241, 9.192], [3.707, 9.639, 4.948], [7.269, 7.838, 8.645], [5.479, 4.963, 9.062], [10.239, 4.538, 6.373], [9.159, 8.684, 2.807], [8.887, 10.39, 7.721], [2.747, 4.136, 7.344], [4.666, 3.887, 5.045], [1.042, 1.668, 10.548], [0.389, 4.014, 9.08], [6.926, 4.951, 5.955], [4.505, 10.001, 8.026], [1.296, 10.548, 2.396], [8.552, 3.893, 0.69], [6.579, 7.181, 3.538], [9.73, 5.614, 3.855], [3.305, 3.792, 10.33], [9.524, 10.665, 0.346], [1.168, 7.942, 4.237], [9.262, 7.618, 5.996], [0.01, 2.71, 4.0], [0.301, 1.854, 7.041], [3.844, 5.626, 1.8], [1.472, 9.782, 7.146], [5.715, 1.036, 6.092], [9.548, 10.697, 5.089], [1.824, 6.961, 6.763], [3.832, 8.51, 2.279], [4.702, 7.917, 10.534], [1.421, 7.591, 1.587], [3.123, 1.511, 8.277]], "Zn": [[5.872, 0.717, 8.133], [3.971, 2.604, 3.845], [2.133, 8.706, 5.691], [0.562, 6.299, 0.434], [7.435, 3.007, 2.044], [0.262, 4.43, 3.108], [8.558, 4.429, 5.042], [9.209, 1.633, 4.255], [2.892, 2.011, 0.429], [0.263, 8.737, 2.667], [2.853, 8.237, 0.386], [6.449, 0.244, 3.795], [1.277, 1.478, 3.307], [10.656, 10.74, 6.654], [8.573, 0.286, 9.531], [8.91, 8.456, 7.656], [2.611, 4.248, 1.452], [6.173, 3.022, 6.157], [10.066, 5.33, 8.143], [2.111, 4.876, 9.084], [9.335, 2.677, 7.371], [1.3, 2.117, 8.648], [5.662, 8.856, 9.098], [4.212, 3.251, 8.565], [8.775, 8.889, 4.655], [7.757, 0.323, 6.21], [8.531, 10.284, 1.905], [0.63, 10.611, 0.408], [5.826, 5.289, 4.172], [3.207, 10.604, 9.355]]}}, "structure_relaxed_by_dft": {"cubic_cell_side_angstrom": 10.76, "positions_angstrom": {"In": [[10.258, 3.103, 10.753], [5.763, 0.683, 0.777], [1.298, 8.067, 8.481], [4.707, 5.731, 10.714], [1.261, 3.289, 5.779], [7.184, 3.489, 9.762], [3.369, 10.404, 2.795], [3.601, 0.457, 6.388], [5.389, 8.216, 5.162], [5.757, 7.989, 1.736], [6.594, 6.04, 7.619], [0.131, 6.447, 5.401], [2.638, 6.818, 3.105], [8.257, 6.233, 2.475], [8.315, 6.808, 10.109], [3.491, 5.618, 6.12]], "O": [[10.118, 7.261, 8.739], [2.659, 2.511, 2.338], [6.747, 6.381, 0.769], [1.77, 9.454, 10.013], [1.708, 5.05, 4.497], [8.194, 5.147, 8.788], [9.55, 6.695, 0.892], [2.075, 6.592, 9.848], [6.936, 9.598, 5.077], [3.74, 0.268, 0.469], [4.95, 7.098, 6.91], [6.049, 2.691, 0.607], [4.876, 1.04, 3.014], [4.153, 6.641, 4.463], [2.503, 1.655, 5.008], [6.541, 9.873, 1.883], [7.889, 1.232, 2.863], [6.597, 10.641, 9.73], [7.338, 4.428, 3.307], [6.037, 2.615, 8.172], [8.171, 2.394, 5.831], [0.709, 4.461, 1.242], [8.862, 2.243, 9.193], [3.716, 9.636, 4.92], [7.261, 7.839, 8.617], [5.456, 4.953, 9.029], [10.22, 4.531, 6.368], [9.119, 8.615, 2.784], [8.891, 10.389, 7.704], [2.736, 4.119, 7.329], [4.646, 3.897, 5.041], [1.036, 1.666, 10.526], [0.376, 4.016, 9.072], [6.912, 4.952, 5.947], [4.504, 9.973, 7.991], [1.286, 10.518, 2.391], [8.536, 3.867, 0.718], [6.568, 7.169, 3.535], [9.705, 5.61, 3.847], [3.308, 3.793, 10.322], [9.504, 10.612, 0.357], [1.147, 7.93, 4.225], [9.233, 7.581, 5.98], [10.76, 2.711, 3.995], [0.301, 1.856, 7.027], [3.865, 5.61, 1.822], [1.511, 9.778, 7.118], [5.701, 1.037, 6.05], [9.552, 10.661, 5.056], [1.822, 6.947, 6.741], [3.816, 8.492, 2.273], [4.694, 7.886, 10.508], [1.411, 7.57, 1.579], [3.134, 1.512, 8.267]], "Zn": [[5.864, 0.712, 8.119], [3.962, 2.599, 3.848], [2.156, 8.683, 5.656], [0.572, 6.279, 0.414], [7.393, 2.996, 2.058], [0.243, 4.425, 3.086], [8.541, 4.422, 5.032], [9.186, 1.626, 4.238], [2.892, 2.003, 0.416], [0.247, 8.724, 2.652], [2.852, 8.23, 0.388], [6.411, 0.266, 3.847], [1.258, 1.469, 3.303], [10.665, 10.726, 6.623], [8.557, 0.29, 9.522], [8.899, 8.461, 7.624], [2.61, 4.239, 1.481], [6.171, 3.024, 6.135], [10.046, 5.347, 8.135], [2.109, 4.856, 9.069], [9.318, 2.695, 7.373], [1.304, 2.117, 8.628], [5.655, 8.84, 9.086], [4.225, 3.248, 8.544], [8.75, 8.859, 4.635], [7.765, 0.33, 6.202], [8.491, 10.237, 1.913], [0.634, 10.583, 0.4], [5.801, 5.303, 4.157], [3.212, 10.582, 9.337]]}}, "run_times": ["melt and quench on the learned potential PET-MAD-S 1.6 (98 atoms): 2,513 s on 16 vCPUs (AMD EPYC).", "r²SCAN response to a field in our DFT code, 4 runs (98 to 100 atoms): 30 to 31 s each on one H100."]}